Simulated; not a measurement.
{"formula": "CuSbTe3", "space_group": "P2_1/m", "property": "Bader charges", "method": {"name": "r²SCAN+rVV10, with Bader's analysis of the density", "program": "our DFT code", "known_error": "In our tests on over 100 crystals, our DFT code's and VASP's mean charges of an element differed by 0.01 e in the median, and by about 0.3 e at most, in perchlorates, where our DFT code's match a calculation with all the electrons."}, "notes": ["A Bader charge is not an oxidation state: in a salt it's usually smaller, and in an alloy it also counts how the atoms share the space.", "Our own script averages the atoms' charges, and gives any maximum of the density on a bond between two like atoms of a non-metal or metalloid to those atoms.", "Electrons between the atoms, as in an electride, count as an atom's unless the density has a maximum there.", "The values leave out spin–orbit coupling."], "caution": "The crystal's structure or ground state is in some doubt; see the notes after the results.", "values": {"mean_charges_e": {"Cu": 0.24, "Sb": 0.53, "Te": -0.25}, "mean_basin_volumes_Å3": {"Cu": 14.0, "Sb": 26.8, "Te": 33.9}}, "structure": {"cell": {"a": 7.529, "b": 3.99, "c": 9.499, "beta": 93.05}, "sites": [["Cu", "2e", 0.141, 0.25, 0.0909], ["Sb", "2e", 0.5766, 0.25, 0.319], ["Te", "2e", 0.0362, 0.25, 0.8129], ["Te", "2e", 0.2622, 0.25, 0.4855], ["Te", "2e", 0.6354, 0.25, 0.9032]], "relaxed_in": "r²SCAN+rVV10", "starting_structure": "a calculated one from the Alexandria database"}, "ground_state": {"method": "r²SCAN+rVV10", "program": "our DFT code", "energy_above_hull_meV_per_atom": 89, "magnetic_order": "none"}, "notes_on_the_results": {"notes": ["The remaining notes are on the crystal's structure and ground state.", "Started from a learned potential's guess instead, DFT relaxes the crystal into another form, with space group P2_1/m and 28.09 Å³ per atom, which is 21 meV per atom lower, and which the energy above the hull doesn't count."]}, "run_times": {"this_property": ["Our DFT code, r²SCAN+rVV10 single point with Bader charges (10 atoms, 320 k-points): 29 s on 16 vCPUs (Intel Xeon)."]}}